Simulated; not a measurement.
{"formula": "Cu2Mn3V(PO4)6", "space_group": "P1", "property": "Bader charges", "method": {"name": "r²SCAN+U (U = 3 eV on Cu, 1.7 eV on Mn and 1 eV on V), with Bader's analysis of the density", "program": "our DFT code", "known_error": "In our tests on over 100 crystals, our DFT code's and VASP's mean charges of an element differed by 0.01 e in the median, and by about 0.3 e at most, in perchlorates, where our DFT code's match a calculation with all the electrons."}, "notes": ["Sites are numbered by element in the order of the structure's list, and are given only where an element's atoms differ by 0.05 e or more.", "A Bader charge is not an oxidation state: in a salt it's usually smaller, and in an alloy it also counts how the atoms share the space.", "Our own script averages the atoms' charges, and gives any maximum of the density on a bond between two like atoms of a non-metal or metalloid to those atoms.", "The remaining notes are on the crystal's structure and ground state.", "In our tests on ten oxides and oxychlorides of divalent Cu, the gap in r²SCAN with a U missed measured ones by 0.4 eV on average, and was from 1.0 too narrow to 0.4 too wide.", "r²SCAN+U can choose the wrong magnetic order, or give one to a crystal that really has none.", "Where Cu is beyond divalent, the gap and the moments can be false: r²SCAN with a U gave both to LaCuO₃, whose films are paramagnetic metals (Wang et al., arXiv:2504.07369, 2025).", "With a U, an order of the d orbitals can distort a crystal far more than it really does."], "caution": "The crystal's structure or ground state is in some doubt; see the notes after the results.", "structure": {"cell": {"a": 8.095, "b": 8.396, "c": 8.44, "alpha": 116.98, "beta": 92.18, "gamma": 118.42}, "sites": [["Cu", "1a", 0, 0, 0], ["Cu", "1a", 0.4867, 0.9854, 0.4901], ["Mn", "1a", 0.3519, 0.2815, 0.6385], ["Mn", "1a", 0.6264, 0.6962, 0.3357], ["Mn", "1a", 0.8464, 0.2731, 0.1302], ["V", "1a", 0.1295, 0.7011, 0.8423], ["P", "1a", 0.0263, 0.7672, 0.2323], ["P", "1a", 0.2428, 0.505, 0.4543], ["P", "1a", 0.4338, 0.1961, 0.9469], ["P", "1a", 0.5501, 0.785, 0.0279], ["P", "1a", 0.7304, 0.4621, 0.5104], ["P", "1a", 0.9484, 0.2055, 0.7443], ["O", "1a", 0.0166, 0.4371, 0.8195], ["O", "1a", 0.0483, 0.8107, 0.0685], ["O", "1a", 0.0877, 0.3412, 0.2545], ["O", "1a", 0.1029, 0.1629, 0.6789], ["O", "1a", 0.1758, 0.6199, 0.6063], ["O", "1a", 0.2253, 0.0036, 0.9137], ["O", "1a", 0.2259, 0.9156, 0.3872], ["O", "1a", 0.295, 0.3711, 0.49], ["O", "1a", 0.3813, 0.8071, 0.9734], ["O", "1a", 0.4154, 0.6863, 0.4434], ["O", "1a", 0.4364, 0.1737, 0.755], ["O", "1a", 0.4562, 0.3968, 0.0949], ["O", "1a", 0.5324, 0.5882, 0.8767], ["O", "1a", 0.5429, 0.8048, 0.2173], ["O", "1a", 0.5594, 0.2834, 0.5245], ["O", "1a", 0.5938, 0.1605, 0.9928], ["O", "1a", 0.6809, 0.5973, 0.4757], ["O", "1a", 0.7484, 0.0535, 0.5892], ["O", "1a", 0.7581, 0.9817, 0.0654], ["O", "1a", 0.7966, 0.3437, 0.3577], ["O", "1a", 0.8759, 0.8156, 0.3008], ["O", "1a", 0.8891, 0.6224, 0.7077], ["O", "1a", 0.9314, 0.1669, 0.9111], ["O", "1a", 0.9516, 0.5318, 0.1505]], "relaxed_in": "r²SCAN+U (U = 3 eV on Cu, 1.7 eV on Mn and 1 eV on V)", "starting_structure": "a calculated one from the Materials Project"}, "values": {"mean_charges_e": {"Cu": 1.38, "Mn": 2.03, "V": 2.33, "P": 3.9, "O": -1.44}, "charges_of_unlike_sites_e": {"Mn1": 1.97, "Mn2": 1.98, "Mn3": 2.14, "O1": -1.44, "O2": -1.42, "O3": -1.39, "O4": -1.46, "O5": -1.46, "O6": -1.42, "O7": -1.49, "O8": -1.47, "O9": -1.39, "O10": -1.44, "O11": -1.43, "O12": -1.53, "O13": -1.51, "O14": -1.44, "O15": -1.44, "O16": -1.41, "O17": -1.48, "O18": -1.49, "O19": -1.38, "O20": -1.41, "O21": -1.47, "O22": -1.4, "O23": -1.38, "O24": -1.41}, "mean_basin_volumes_Å3": {"Cu": 10.8, "Mn": 7.5, "V": 6.8, "P": 2.8, "O": 14.8}}, "ground_state": {"method": "r²SCAN+U", "program": "our DFT code", "energy_above_hull_meV_per_atom": 61, "magnetic_order": "antiferromagnetic", "kind_of_order_is_decided_in_this_method": false}, "notes_on_the_results": {"notes": ["The remaining notes are on the crystal's structure and ground state.", "The crystal's relaxation began in space group R3 with 36 atoms in the primitive cell, and didn't keep that symmetry.", "The magnetic order is undecided, since the lowest states are too close to rank with confidence."]}, "run_times": {"this_property": ["Our DFT code, r²SCAN+U single point with Bader charges (72 atoms, 72 k-points, spin-polarised): 11 min on 32 vCPUs (AMD EPYC)."]}}